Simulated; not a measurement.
{"formula": "Cs3Ce2DyS6", "space_group": "C2/m", "property": "relaxed structure and formation energy", "method": {"name": "r²SCAN+rVV10", "program": "our DFT code", "known_error": "On compounds with a large volume per atom in our tests, it missed measured formation enthalpies by 0.06 eV per atom and volumes by 1.7% on average. Its competing phases and elements may have used any of our builds. Put on one zero, their energies agreed within 0.13 meV per atom in nine of ten, but about one magnetic run in fifty ended in another state."}, "notes": ["A learned potential took the relaxation's first steps, and DFT finished it. No distortion of lower symmetry was looked for, except any that an order of spins or orbitals brings, so the crystal may be unstable against one.", "The hull is built from a list of measured and predicted phases of these elements, in the same method. Most of those were relaxed by a learned potential and then loosely by DFT, which in a few left the potential's cell as it was.", "A label such as Cs1 counts that element's sites, in the structure's order.", "The formation energy is relative to bcc Cs, fcc Ce, hcp Dy (taken without spin, though weak 5d moments would lower that metal by about 20 meV per atom in r²SCAN with 4f frozen) and orthorhombic S₈.", "Our list of phases has no other structure of this formula, so none was compared.", "Dy is calculated as trivalent, with its 4f electrons held in the core, so their moment and levels are left out. Its PAW file is pslibrary's, regenerated with an added f projector that was set by agreement with VASP.", "Holding 4f in the core leaves false steps in formation energy from one lanthanide to the next. The energy above the hull mostly cancels these steps. r²SCAN leaves the 4f electron of trivalent Ce at the Fermi level, which can make an insulator a metal. A partly filled 4f shell has several states in r²SCAN, and a calculation can end in one that is up to 0.1 eV per atom above the lowest. A frozen 4f shell overstates the lanthanides' contraction. In our r²SCAN tests against measured cells, insulators' volumes were typically 2% too large with Pr or Nd and 1 to 2% too small with Dy to Tm, against 0.5% too large with Y, La or Lu.", "Beside the open 4f shell of trivalent Ce, Eu or Yb, the gap in r²SCAN+rVV10 usually opens at the 4f levels, and was 4 to 8 times too narrow in our tests on five oxides.", "r²SCAN+rVV10 can choose the wrong magnetic order, or give one to a crystal that really has none.", "The moment on Ce is the spin alone, without the orbital moment, which opposes the spin and is usually larger."], "caution": "Some of these results are doubtful; see the notes after them.", "structure": {"cell": {"a": 7.257, "b": 12.569, "c": 8.378, "beta": 106.78}, "sites": [["Cs", "2a", 0, 0, 0], ["Cs", "4g", 0, 0.3321, 0], ["Ce", "4h", 0, 0.1666, 0.5], ["Dy", "2d", 0, 0.5, 0.5], ["S", "4i", 0.2392, 0, 0.6864], ["S", "8j", 0.2234, 0.3385, 0.6856]], "relaxed_in": "r²SCAN+rVV10", "before_relaxation": {"source": "a calculated one from the Alexandria database", "space_group": "C2/m", "cell": {"a": 7.31, "b": 12.661, "c": 8.418, "beta": 106.83}, "sites": [["Cs", "2a", 0, 0, 0], ["Cs", "4g", 0, 0.3329, 0], ["Ce", "4h", 0, 0.1666, 0.5], ["Dy", "2d", 0, 0.5, 0.5], ["S", "4i", 0.236, 0, 0.6838], ["S", "8j", 0.2238, 0.3374, 0.6835]]}}, "values": {"formation_energy_eV_per_atom": -2.141, "energy_above_hull_meV_per_atom": 7, "band_gap_eV": 0.59, "gap_is_direct": false, "least_direct_gap_eV": 0.63, "density_g_per_cm3": 4.69, "volume_Å3_per_atom": 30.48, "magnetic_order_without_the_4f_moments_of_Dy": "ferromagnetic", "kind_of_order_is_decided_in_this_method": false, "net_moment_without_the_4f_moments_of_Dy_μB_per_formula_unit": 2.0, "dimensions_of_bonding": 3, "is_polar": false, "nearest_neighbours_Å": {"Dy–S": 2.78, "Ce–S": 2.87, "Cs–S": 3.47}, "neighbours": {"Cs1": "6 S (4 at 3.47 and 2 at 3.54 Å)", "Cs2": "6 S (4 at 3.47 and 2 at 3.54 Å)", "Ce": "6 S (4 at 2.87 and 2 at 2.88 Å) [CeS₆ octahedron, angles 82 to 96°]", "Dy": "6 S at 2.78 Å [DyS₆ octahedron, angles 86 to 94°]", "S1": "1 Dy at 2.78 Å, 2 Ce at 2.88 Å and 3 Cs (2 at 3.47 and 1 at 3.54 Å)", "S2": "1 Dy at 2.78 Å, 2 Ce at 2.87 Å and 3 Cs (2 at 3.47 and 1 at 3.54 Å)"}, "lowest_mixture_of_other_formulas": [{"formula": "CsCeS2", "space_group": "P6_3/mmc", "share_of_atoms": 0.667, "formation_energy_eV_per_atom": -2.132, "structure_is_by_analogy": true}, {"formula": "CsDyS2", "space_group": "P6_3/mmc", "share_of_atoms": 0.333, "formation_energy_eV_per_atom": -2.181, "structure_is_from": "the Materials Project"}], "energy_above_that_mixture_meV_per_atom": 7}, "notes_on_the_results": {"notes": ["Through its 6 S, Ce shares edges with 3 Ce and 3 Dy. Through its 6 S, Dy shares edges with 6 Ce. That count leaves out Cs.", "The magnetic order is undecided, since the lowest states are too close to rank with confidence.", "The gap depends on the order: in r²SCAN+rVV10 and on the same k-points, another state, with opposed spins and no net moment, has a gap that is 0.06 eV wider.", "The band gap is indirect, from Γ to the zone-boundary point k = (0, 1, 0). Both edges of the gap belong to the majority spin. The least direct gap within one spin lies at the zone-boundary point k = (0, 1, 0). Here k is in the reciprocal axes of the conventional cell."]}, "run_times": {"relaxation_and_ground_state": ["The learned potential PET-OMat, first guess at the structure, which DFT may not use (12 atoms): 8 s on 4 vCPUs (AMD EPYC).", "Our DFT code, r²SCAN+rVV10 single point (12 atoms, 24 k-points, spin-polarised): 57 s on 4 vCPUs (AMD EPYC).", "Our DFT code, r²SCAN+rVV10 single point, 13 runs (spin-polarised): from 12 s (12 atoms, 48 k-points, light settings) to 54 s (12 atoms, 128 k-points) on 16 vCPUs (AMD EPYC), summing to 5.7 min.", "Our DFT code, r²SCAN+rVV10 relaxation (12 atoms, 48 k-points, spin-polarised, 4 steps): 46 s on 16 vCPUs (AMD EPYC).", "Our DFT code, r²SCAN+rVV10 single point (12 atoms, 48 k-points, light settings): 9 s on 4 vCPUs (AMD EPYC).", "Our DFT code, r²SCAN+rVV10 single point, 6 runs (24 atoms, spin-polarised): from 17 s (24 k-points, light settings) to 2.4 min (72 k-points) on 16 vCPUs, summing to 5.3 min.", "Our DFT code, r²SCAN+rVV10 single point with band energies, 3 runs (12 atoms, 144 k-points, spin-polarised): from 36 s (bands at 30 k-points) to 87 s (bands at 135 k-points) on 16 vCPUs, summing to 3.2 min.", "Together these used 4.1 vCPU-hours."]}}